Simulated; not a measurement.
{"step": "MoHCp(CO)3* → MoH(CO)3* + (Cp)*", "covered_by": "CO*, 16 in the cell, or 9.1 a nm²", "abbreviations": {"Cp": "cyclopentadienyl, C5H5"}, "face": "Mo(110)", "about": "Part of a network of reactions for the thermal atomic layer deposition of Mo on itself. The slab was cut from the crystal at rev-vdW-DF2's lattice (a = 3.149 Å), and is 6.7 Å thick, with its lowest 50% of atoms held. In rev-vdW-DF2's tests of this slab with Cl, CO and an adatom, a finer k-mesh than the energies' moved an energy of adsorption by up to 0.03 eV (1.5%), a wider cell (where the site was the same) by 0.02 eV (0.8%), and more held layers by 0.02 eV (0.9%), where the percentages are of those energies' mean size. ", "method": "Plane-wave PAW DFT in our DFT code. rev-vdW-DF2 made the structures and vibrations, from starts that learned potentials proposed, and r²SCAN+rVV10, optB88-vdW and RPBE are single points on those structures. optB88-vdW is close kin to rev-vdW-DF2, so their agreement shows little. RPBE has no dispersion, so it binds large fragments too weakly, to the slab and to each other. A star marks what is adsorbed. Energies are electronic, with no zero-point energy unless they say so. PET-MAD ran with D3 dispersion. The slab is Mo100, with its lowest 50 atoms held, in a cell of 1.75 nm² by 27.5 Å, with a dipole correction. Its k-mesh is 2×2 shifted for structures and 3×3 for energies, which are extrapolated from a Gaussian smearing of 0.2 eV. Each energy had a search for lower electronic states. rev-vdW-DF2's also tested for a magnet, and the other methods have spin only where it found one. In a bond or a structure the slab's atoms are marked (s) and the layer's (l), and z is from the slab's highest atom under the layer alone. Atoms count as bonded within 1.22 times the sum of their covalent radii plus 0.1 Å, and hollows of different stacking aren't told apart. Wavenumbers are with the slab held still, so by the reduced mass the stretch of a bond to one of its atoms is too low, by up to about half where that atom is much the lighter. The layer is held still too, so the stretch of a heavy atom's bond to one of its light atoms can be several times too low. The layer's copies are spectators, and whatever the equation names is added to them. Every structure has that same count, which stay whole on the slab but are arranged anew, and its energy is taken against the layer alone, as its own search arranged it, which needn't be the lowest way. What is added can squeeze the spectators into the rest of a small cell, which can cost more than on a wide face at this coverage. Only a metal atom that is added, bare or in a complex, may bond to spectators, and not if one of its ligands is their like. Any other bond to one counts as another species, and so as another step. Whether such a layer would form, or last at a process's temperature, isn't tested here. Each reactant and product is at its lowest found, in a cell of its own with the whole layer. But MoHCp(CO)3* was sought by landing the free molecule, so a lower form may lie behind a barrier. A path may pass through such a form, and the values still count from the given one.", "the_layer_alone_in_rev-vdW-DF2": {"copies_by_their_bonds": {"C to 1 Mo": 5, "C to 3 Mo": 4, "C to 2 Mo": 3, "C to 2 Mo; O to 1 Mo": 2, "C to 3 Mo; O to 1 Mo": 1, "C to 4 Mo; O to 2 Mo": 1}}, "search": "The learned potential PET-MAD began 64 scans, and refined the lowest. DFT tried 2 of its lowest paths, and a lower one may exist. Moves between sites, of the spectators too, are taken to be faster than the step.", "known_errors": ["Against 15 barriers of small molecules on Ru, Rh, Ir and NiAl, derived from measurements (three are those of functionals that match molecular beams, one of them RPBE), the mean absolute error was 0.41 eV (46% of the mean size) in rev-vdW-DF2, 0.50 (55%) in r²SCAN+rVV10, 0.35 (39%) in optB88-vdW and 0.16 (18%) in RPBE. On average rev-vdW-DF2 put the 7 from the gas 0.56 eV (77%) too low, the 5 splittings on the surface 0.29 eV (31%) too low and the 3 recombinations 0.28 eV (22%) too high. In rev-vdW-DF2, 29 differences between them of over 0.2 eV (0.87 on average) were 58% off, and 86% had the right sign. So rev-vdW-DF2 missed our pass mark (0.2 eV and 25%, with differences under 50% off and 85% right in sign). RPBE met it. Trends between faces are barely tested. No measured case had a halogen, a precursor or a large ligand, or was on Mo or a silicide.", "In all 26 whole reactions that were checked against tabulated enthalpies (of metal halides, carbonyls and RuO₄), all four methods put the way from the gaseous precursor to the film too far uphill, by a mean 1.6 to 1.9 eV a molecule (47% to 57% of the mean size). Their spread doesn't show this error, and how it's shared among the steps is unknown.", "That check is of clean faces. Among spectators only two values were checked, water's binding among O on Ru and CO's barrier to burning among O on Rh (with 0.44 of a layer, against the measured 0.5), and the mean absolute error was 0.18 eV (20% of the mean size) in rev-vdW-DF2, 0.33 (37%) in r²SCAN+rVV10, 0.18 (21%) in optB88-vdW and 0.27 (30%) in RPBE. These are too few for a pass.", "A lower arrangement may exist. A fragment that is no step's reactant has seldom had such a start.", "Of 161 random states and tops on covered faces, a search twice as long from another seed found one lower by over 0.1 eV for 29 (18%), by 1.12 eV at most, and only a higher one for 25. It found one for 1 of the 2 that had none.", "In 14 random cases with no spin in the narrower cells, VASP's r²SCAN+rVV10 gave the saddles' heights over their two ends within 0.008 eV of this program's on average (1.0% of their mean size), and 0.04 eV at worst."], "outcome": "On the lowest proposed path DFT couldn't converge this step's saddle, so the barrier is only an estimate, which may be too high or too low. The top is no stationary point: DFT relaxed it with its reacting coordinates held where PET-MAD's path was highest, and with springs on any other bond within the adsorbate that was about to part. Its distances from the slab were held too, as a first relaxation slid away from that point or was otherwise unsound. ", "in_rev-vdW-DF2": {"apart": {"MoHCp(CO)3*": "Mo to 3 Mo; C to 3 Mo (×2); O to 2 Mo (×2); C to 2 Mo; O to 1 Mo; H to 1 Mo"}, "at_the_top": {"bonds_to_the_slab_Å": {"Mo1–Mo(s)": [2.73, 2.9, 2.94], "C12–Mo(s)": [2.04, 2.37, 2.48], "O13–Mo(s)": [2.25, 2.27], "C14–Mo(s)": [2.16, 2.22, 2.22], "O15–Mo(s)": [2.14], "C16–Mo(s)": [2.21, 2.28, 2.31], "O17–Mo(s)": [2.12, 2.3], "H18–Mo(s)": [1.8]}, "own_bonds_Å": {"C2–C4": 1.47, "C4–C6": 1.37, "C6–C8": 1.44, "C2–C10": 1.39, "C8–C10": 1.43, "Mo1–C12": 2.08, "C12–O13": 1.3, "Mo1–C14": 2.01, "C14–O15": 1.29, "Mo1–C16": 1.98, "C16–O17": 1.34, "Mo1–H18": 2.03}, "bader_charge_e": -2.39, "bader_charges_e": {"Mo1": 1.18, "C2": -0.04, "C4": -0.03, "C6": -0.02, "C8": -0.02, "C10": -0.08, "C12": 0.03, "O13": -1.09, "C14": -0.09, "O15": -1.03, "C16": -0.18, "O17": -1.06}, "work_function_eV": {"the_layer_alone": 6.41, "with_it": 5.73}, "moment_of_the_cell_μB": 0.96, "wavenumbers_cm-1": "57i 44i 36 42 47 56 117 135 166 212 229 240 260 279 296 313 323 345 360 363 398 404 468 475 496 528 587 669 674 719 757 806 809 867 885 918 942 1025 1047 1106 1115 1193 1258 1262 1264 1342 1394 1397 1483 3124 3125 3139 3156 3162", "to_the_nearest_spectators_Å": ["H18–C(l) 2.33", "H18–C(l) 2.67", "O15–C(l) 2.70"]}}, "notes": ["The clean face's top is no saddle."], "doubts": ["Some of these results are doubtful; see the notes after them."], "notes_on_the_results": {"doubts": ["In rev-vdW-DF2 1 of 4 starts of MoHCp(CO)3* on the clean face didn't stay as they were. The lowest of those became MoCp(CO)3* + H*, 1.11 eV below the given state, which may be short-lived.", "On PET-MAD 49 of 112 starts of MoHCp(CO)3* on the clean face broke up, so it may split as it lands. Its state is only the lowest that stayed whole."]}, "run_times": ["a search for a fragment's layers with the learned potential PET-MAD (166 atoms): 9,360 s on 16 vCPUs (AMD EPYC).", "anneals by molecular dynamics, and relaxations with a learned potential, and not DFT (132 atoms): 78 s on one shared H100.", "relaxations with a learned potential, and not DFT (132 atoms): 2 s on one shared H100.", "rev-vdW-DF2 relaxation of a slab in our DFT code, 4 runs (132 atoms): 332 to 587 s each on 16 vCPUs (AMD EPYC, Intel Xeon).", "rev-vdW-DF2 single point on a slab in our DFT code, with a search for lower electronic states, 2 runs (132 atoms): 164 to 453 s each on 16 vCPUs (AMD EPYC, Intel Xeon).", "a search for a fragment's poses with the learned potential PET-MAD (118 atoms): 1,747 s on 16 vCPUs (AMD EPYC).", "a search for a step's saddles with the learned potential PET-MAD, 2 runs (118 to 150 atoms): 1,170 to 4,676 s each on 16 vCPUs (AMD EPYC, Intel Xeon).", "a search for a fragment's poses among spectators with the learned potential PET-MAD (150 atoms): 2,906 s on 16 vCPUs (AMD EPYC).", "rev-vdW-DF2 search for a saddle and its ends in our DFT code, with the learned potential PET-MAD choosing the steps (150 atoms): 13,103 s on 16 vCPUs (Intel Xeon).", "a run of our DFT code that needed more memory (132 atoms): 203 s on 16 vCPUs (AMD EPYC).", "rev-vdW-DF2 single point on a slab in our DFT code, with a search for lower electronic states, 2 runs (132 to 150 atoms): 1,333 to 2,337 s each on 32 vCPUs (Intel Xeon).", "r²SCAN+rVV10 single point on a slab in our DFT code, with a search for lower electronic states (132 atoms): 353 s on 16 vCPUs (AMD EPYC).", "optB88-vdW single point on a slab in our DFT code, with a search for lower electronic states (132 atoms): 203 s on 16 vCPUs (Intel Xeon).", "RPBE single point on a slab in our DFT code, with a search for lower electronic states (132 atoms): 350 s on 16 vCPUs (Intel Xeon).", "rev-vdW-DF2 relaxation of a held top in our DFT code, with the learned potential PET-MAD choosing the steps (150 atoms): 2,915 s on 16 vCPUs (Intel Xeon).", "r²SCAN+rVV10 single point on a slab in our DFT code, with a search for lower electronic states (150 atoms): 804 s on 32 vCPUs (AMD EPYC).", "optB88-vdW single point on a slab in our DFT code, with a search for lower electronic states (150 atoms): 297 s on 32 vCPUs (AMD EPYC).", "RPBE single point on a slab in our DFT code, with a search for lower electronic states (150 atoms): 649 s on 32 vCPUs (Intel Xeon).", "rev-vdW-DF2 force constants of an adsorbate by finite differences in our DFT code, 3 runs (150 atoms): 3,694 to 12,293 s each on 16 vCPUs (AMD EPYC, Intel Xeon)."]}